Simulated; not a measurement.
{"formula": "Ti3BBi", "space_group": "Cmcm", "property": "Bader charges", "method": {"name": "r²SCAN, with Bader's analysis of the density", "program": "our DFT code", "known_error": "In our tests on over 100 crystals, our DFT code's and VASP's mean charges of an element differed by 0.01 e in the median, and by about 0.3 e at most, in perchlorates, where our DFT code's match a calculation with all the electrons."}, "notes": ["A Bader charge is not an oxidation state: in a salt it's usually smaller, and in an alloy it also counts how the atoms share the space.", "Our own script averages the atoms' charges, and gives any maximum of the density on a bond between two like atoms of a non-metal or metalloid to those atoms.", "Electrons between the atoms, as in an electride, count as an atom's unless the density has a maximum there.", "The values leave out spin–orbit coupling."], "values": {"mean_charges_e": {"Ti": 1.2, "B": -2.16, "Bi": -1.44}, "mean_basin_volumes_Å3": {"Ti": 12.0, "B": 16.6, "Bi": 30.9}}, "structure": {"cell": {"a": 3.418, "b": 11.223, "c": 8.701}, "sites": [["Ti", "4c", 0, 0.0333, 0.25], ["Ti", "8f", 0, 0.3783, 0.0431], ["B", "4a", 0, 0, 0], ["Bi", "4c", 0, 0.747, 0.25]], "relaxed_in": "r²SCAN", "starting_structure": "a calculated one from the Open Quantum Materials Database"}, "ground_state": {"method": "r²SCAN", "program": "our DFT code", "energy_above_hull_meV_per_atom": 88, "magnetic_order": "none"}, "run_times": {"this_property": ["Our DFT code, r²SCAN single point with Bader charges (10 atoms, 576 k-points): 30 s on 4 vCPUs (AMD EPYC)."]}}